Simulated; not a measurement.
{"formula": "Ba5SrAg3", "space_group": "C2/m", "property": "electric field gradients and quadrupole couplings", "method": {"name": "r²SCAN", "program": "dft", "known_error": "In our tests on 74 crystals, 83 quadrupole couplings of various elements lay typically 10% from the measured ones, and within 25% four times in five, though small ones can be far off."}, "notes": ["The gradients are for atoms at rest. Vzz is the tensor's principal value of largest size. A coupling is the size of eQVzz/h, for the isotope's tabulated quadrupole moment Q (Stone, IAEA, INDC(NDS)-0833, 2021). A site's number counts its element's sites in the structure's order."], "caution": "Some of these results are doubtful; see the notes after them.", "structure": {"cell": {"a": 11.139, "b": 12.624, "c": 12.927, "beta": 112.97}, "sites": [["Ba", "4g", 0, 0.2628, 0], ["Ba", "4i", 0.2376, 0, 0.5785], ["Ba", "4i", 0.2373, 0, 0.9147], ["Ba", "8j", 0.0028, 0.2653, 0.6677], ["Sr", "4i", 0.2322, 0, 0.2444], ["Ag", "2a", 0, 0, 0], ["Ag", "2d", 0, 0.5, 0.5], ["Ag", "4i", 0.0014, 0, 0.331], ["Ag", "4i", 0.4955, 0, 0.1698]], "relaxed_in": "r²SCAN", "starting_structure": "a calculated one from the Alexandria database"}, "values": {"sites": {"Ba1": {"Vzz_1e21_V_per_m2": -4.1, "asymmetry": 0.4, "Vzz_axis": "along b (towards a neighbouring Ag)", "isotope": "137Ba", "quadrupole_coupling_size_MHz": 23.4, "highest_NQR_line_MHz": 12.0}, "Ba2": {"Vzz_1e21_V_per_m2": 8.74, "asymmetry": 0.13, "Vzz_axis": "along b", "isotope": "137Ba", "quadrupole_coupling_size_MHz": 49.9, "highest_NQR_line_MHz": 25.0}, "Ba3": {"Vzz_1e21_V_per_m2": 8.84, "asymmetry": 0.04, "Vzz_axis": "along b", "isotope": "137Ba", "quadrupole_coupling_size_MHz": 50.4, "highest_NQR_line_MHz": 25.2}, "Ba4": {"Vzz_1e21_V_per_m2": -5.76, "asymmetry": 0.15, "Vzz_axis": "towards a neighbouring Ag", "isotope": "137Ba", "quadrupole_coupling_size_MHz": 32.9, "highest_NQR_line_MHz": 16.5}, "Sr": {"Vzz_1e21_V_per_m2": 5.8, "asymmetry": 0.33, "isotope": "87Sr", "quadrupole_coupling_size_MHz": 42.8, "highest_NQR_line_MHz": 7.07}, "Ag1": {"Vzz_1e21_V_per_m2": 4.43, "asymmetry": 0.67}, "Ag2": {"Vzz_1e21_V_per_m2": 4.04, "asymmetry": 0.36}, "Ag3": {"Vzz_1e21_V_per_m2": 4.57, "asymmetry": 0.05}, "Ag4": {"Vzz_1e21_V_per_m2": 3.94, "asymmetry": 0.63}}}, "ground_state": {"method": "r²SCAN", "program": "dft", "energy_above_hull_meV_per_atom": 89, "magnetic_order": "none"}, "notes_on_the_results": {"notes": ["At Sr, Ag1, Ag2, Ag3 and Ag4, a coarser mesh of k-points may change the gradient by up to a quarter, or by 0.04 × 10²¹ V/m² where it is small."]}, "run_times": {"this_property": ["r²SCAN single point with electric field gradients, 2 runs (18 atoms): 31 s (120 k-points) and 90 s (300 k-points) on 16 vCPUs (Intel Xeon)."]}}